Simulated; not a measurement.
{"formula": "TbNiSb", "space_group": "F-43m", "property": "electronic permittivity and Born charges", "method": {"name": "HSE06 perturbation theory, with the ions held, on the structure from r²SCAN", "program": "our DFT code", "known_error": "In our tests of HSE06 on 19 crystals without moments, the electronic permittivity was typically 2% from the measured one, and at worst 35% too low, but no tested crystal had 4f in the core."}, "notes": ["The indices and the reflectance, at normal incidence, hold well below the gap and above the vibrations, and the polarisability is by Clausius and Mossotti's relation.", "The structure's stability wasn't tested in HSE06.", "The values leave out spin–orbit coupling.", "The remaining notes are on the crystal's structure and ground state.", "Tb is calculated as trivalent, with its 4f electrons held in the core, so their moment and levels are left out. Its PAW file is pslibrary's, regenerated with an added f projector that was set by agreement with VASP.", "The ground state's values with spin–orbit coupling are our DFT code's without it, plus the changes that VASP finds in r²SCAN, since our DFT code can't add it with our PAW files that hold 4f electrons in the core."], "caution": "Some of these results are doubtful; see the notes after them.", "values": {"electronic_permittivity": 15.3, "refractive_index": 3.91, "principal_refractive_indices": [3.911, 3.911, 3.911], "birefringence": 0.0, "reflectance_below_the_gap": 0.351, "electronic_polarisability_Å3_per_formula_unit": 12.5, "electronic_permittivity_tensor": [[15.3, 0, 0], [0, 15.3, 0], [0, 0, 15.3]], "born_charges_e": [{"site": "Tb", "mean": 2.3}, {"site": "Ni", "mean": -1.99}, {"site": "Sb", "mean": -0.31}]}, "structure": {"cell": {"a": 6.333}, "sites": [["Tb", "4a", 0, 0, 0], ["Ni", "4c", 0.25, 0.25, 0.25], ["Sb", "4b", 0.5, 0.5, 0.5]], "relaxed_in": "r²SCAN", "starting_structure": "a measured one from the Crystallography Open Database"}, "ground_state": {"method": "r²SCAN", "program": "our DFT code", "energy_above_hull_meV_per_atom": 0, "magnetic_order_without_4f_moments": "none"}, "notes_on_the_results": {"notes": ["Where the gap without exact exchange is narrow or closed, as it is here, HSE06's electronic permittivity can be far off.", "The remaining notes are on the crystal's structure and ground state.", "Learned potentials relaxed some other structures of this formula and put them higher, and DFT didn't calculate them, so one may still be lower.", "Without spin–orbit coupling, a narrow gap in r²SCAN of a compound of Sb, Te, Hg or Tl can be too wide as well as too narrow."]}, "run_times": {"this_property": ["Our DFT code, HSE06 single point (3 atoms, 5×5×5 k-mesh): 12 s on 16 vCPUs (AMD EPYC).", "Our DFT code, HSE06 DFPT permittivity and Born charges with their ground state (3 atoms, 5×5×5 k-mesh, 8×8×8 non-uniform k-mesh for the field's response in a reduced basis, 3×3×3 k-mesh for the exact exchange in that response): 65 s on 16 vCPUs (AMD EPYC).", "Together these used 21 vCPU-minutes."]}}